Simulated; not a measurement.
{"formula": "CaMgSi2P4", "space_group": "I-4", "property": "refractive index and optical absorption", "method": {"name": "r²SCAN by independent particles, moved to HSE06's gap, without excitons, local fields, phonons or spin–orbit coupling", "program": "dft", "known_error": "In our tests on 54 crystals with direct gaps over 1.2 eV, it missed the refractive index measured below the gap by 3% on average, while Abbe numbers were about a quarter too high, and absorption near the edge was often only half the measured."}, "notes": ["The onsets share the error of HSE06's gap. In our tests on 150 semiconductors to which it gave 1 to 4 eV, HSE06 missed the measured gap by 0.3 eV on average, and was up to about 1 eV too narrow in ionic ones.", "The remaining notes are on the crystal's structure and ground state.", "The gap in r²SCAN is typically 20 to 30% too narrow, by our tests."], "caution": "Some of these results are doubtful; see the notes after them.", "structure": {"cell": {"a": 6.256, "c": 8.685}, "sites": [["Ca", "2a", 0, 0, 0], ["Mg", "2c", 0, 0.5, 0.25], ["Si", "2b", 0, 0, 0.5], ["Si", "2d", 0, 0.5, 0.75], ["P", "8g", 0.187, 0.2361, 0.6356]], "relaxed_in": "r²SCAN", "starting_structure": "a calculated one from the Open Quantum Materials Database"}, "values": {"refractive_index_at_long_wavelengths": 2.91, "electronic_permittivity": 8.47, "refractive_index_at_589_nm": 3.26, "refractive_index_at_589_nm_by_polarisation": {"across c": 3.29, "along c": 3.2}, "birefringence_at_long_wavelengths": 0.123, "birefringence_at_589_nm": 0.084, "abbe_number": null, "onset_of_direct_absorption_at_1_per_μm_eV": 2.53, "onset_above_band_gap_eV": 0.58, "onset_of_direct_absorption_at_10_per_μm_eV": 2.92, "direct_absorption_at_589_nm_per_μm": 0.29, "efficiency_of_an_ideal_solar_cell_0.5_μm_thick_by_direct_absorption_percent": 13.2}, "ground_state": {"method": "r²SCAN", "program": "dft", "energy_above_hull_meV_per_atom": 65, "magnetic_order": "none"}, "notes_on_the_results": {"notes": ["Every transition is moved up by 0.34 eV, which makes the least direct gap 2.01 eV, as in HSE06. The band gap in HSE06 is 1.95 eV, and without phonons nothing is absorbed between the two.", "The transition across r²SCAN's least direct gap, at Γ, is forbidden or nearly so: its Kane energy 2|p|²/m is under 0.01 eV. The first transition at that point whose mean Kane energy is 1 eV or more lies 0.80 eV higher.", "Direct absorption that is under 1 per μm, but can still matter in a thick piece, begins at the least direct gap of 2.01 eV.", "Some polarisation reaches 1 per μm at 2.17 eV, and at 2.59 eV all of them do, a spread of 0.41 eV. By axis, it is first reached at 2.59 eV across c and 2.17 eV along c.", "Up to 9 eV, the mean ε₂, smoothed by 0.1 eV, has a peak of 16 at 4.9 eV.", "Light of 589 nm lies above the direct gap, so the index there is the real part of a complex one, which we haven't tested and which can change fast with the wavelength. The mean index rises by 0.3548 from 656 to 486 nm, for an Abbe number of 6.4, which doesn't count, since the crystal absorbs at or near those wavelengths.", "Sunlight (AM1.5G) offers 15.6 mA/cm² above the band gap of 1.95 eV, of which a film 500 nm thick on a mirror, with no reflection at its front, absorbs 8.7 by direct transitions. With only the radiative loss of a perfect absorber with that gap, a film's efficiency would be 13.2%."]}, "run_times": {"this_property": ["HSE06 single point with band energies (8 atoms, 4×4×4 k-mesh, bands at 2 k-points): 10 s on 16 vCPUs (AMD EPYC).", "r²SCAN single point with independent-particle optics (8 atoms, 5×5×5 k-mesh, 62 bands, k·p interpolation between the k-points): 24 s on 4 vCPUs (AMD EPYC).", "r²SCAN single point with independent-particle optics (8 atoms, 5×5×5 k-mesh, 1 k-point for the optics, 19 empty bands): 11 s on 4 vCPUs (AMD EPYC).", "Together these used 5.0 vCPU-minutes."]}}